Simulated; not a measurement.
{"step": "Mo(N(CH3)2)4* + H* → Mo(N(CH3)2)3* + HN(CH3)2*", "face": "Mo(111)", "about": "Part of a network of reactions for the thermal atomic layer deposition of Mo on itself. The slab was cut from the crystal at rev-vdW-DF2's lattice (a = 3.149 Å), and is 9.7 Å thick, with its lowest 50% of atoms held. In rev-vdW-DF2 its surface energy is 8% above that of the lowest face that was tried, (110). In rev-vdW-DF2's tests of this slab with Cl, CO and an adatom, a finer k-mesh than the energies' moved an energy of adsorption by up to 0.03 eV (1.5%), a wider cell (where the site was the same) by 0.010 eV (0.6%), and more held layers by 0.06 eV (3.7%), where the percentages are of those energies' mean size.", "method": "Plane-wave PAW DFT in our DFT code. rev-vdW-DF2 made the structures and vibrations, from starts that learned potentials proposed, and r²SCAN+rVV10, optB88-vdW and RPBE are single points on those structures. optB88-vdW is close kin to rev-vdW-DF2, so their agreement shows little, and RPBE has no dispersion, so it binds large fragments too weakly. A star marks what is adsorbed. Each fragment is alone in its cell on a clean face, where a film that grows is crowded and rough. Energies are electronic, with no zero-point energy unless they say so. The slab is Mo108, with its lowest 54 atoms held, in a cell of 1.55 nm² by 27.5 Å, with a dipole correction. Its k-mesh is 2×2 shifted for structures and 2×2 shifted for energies, which are extrapolated from a Gaussian smearing of 0.2 eV. Each energy had a search for lower electronic states. rev-vdW-DF2's also tested for a magnet, and the other methods have spin only where it found one. Reactants and products are each at their lowest found, and apart, from runs that aren't among those timed here. For a metal complex that any cycle doses, a whole silane, H2, O2, O3 and N2O, that is only among the forms in which it lands from the gas.", "search": "The learned potential PET-MAD began 36 scans and 80 guesses with the bonds half made, and refined the lowest.", "known_errors": ["Against 9 binding energies of H, O and small molecules on Ru, Rh and Ir, derived from measurements, the mean absolute error was 0.33 eV (29% of the mean size) in rev-vdW-DF2, 0.49 (43%) in r²SCAN+rVV10, 0.33 (29%) in optB88-vdW and 0.29 (25%) in RPBE. In rev-vdW-DF2, all of them were too strong. RPBE's error is mostly that of NH₃ and two alkanes, which it binds too weakly or not at all. In rev-vdW-DF2, 7 differences between them of over 0.2 eV (0.61 on average) were 25% off, and 100% had the right sign. So rev-vdW-DF2 missed our pass mark (0.2 eV and 25%, with differences under 50% off and 85% right in sign). Trends between faces are barely tested. No measured case had a halogen, a precursor or a large ligand, or was on Mo or a compound.", "In all 26 whole reactions that were checked against tabulated enthalpies (of metal halides, carbonyls and RuO₄), all four methods put the way from the gaseous precursor to the film too far uphill, by a mean 1.6 to 1.9 eV a molecule (47% to 57% of the mean size). Their spread doesn't show this error, and how it's shared among the steps is unknown.", "A random 162 steps were searched again on PET-MAD alone, about three times as hard and from another seed. In rev-vdW-DF2 its top was over 0.1 eV lower (about 14% of a typical barrier) in 24, and that much higher in 11. Only 10 of the lower ones were converged saddles that lead to the products, and those were at most 0.5 eV lower.", "As a test of the program alone, VASP made r²SCAN+rVV10 single points on the same structures for 1099 steps of smaller fragments without spin. Its barriers differed from our DFT code's by a mean 0.004 eV (0.6% of their mean size), and by at most 0.03."], "outcome": "Its barrier is unknown, which doesn't show that the step is slow. The search with the potential found no path from these reactants to these products.", "reaction_energy_eV": {"rev-vdW-DF2": -2.5, "r²SCAN+rVV10": -2.51, "optB88-vdW": -2.48, "RPBE": -3.09, "range": "0.61 eV, 23% of their mean size (0.03 eV without RPBE)", "signs": "agree"}, "notes": ["Whatever has over nine atoms other than H is in a wider cell than the rest. Each energy is taken against its own cell's clean slab."], "run_times": ["a search for a fragment's poses with the learned potential PET-MAD (145 atoms): 3,630 s on 16 vCPUs (AMD EPYC).", "a search for a step's saddles with the learned potential PET-MAD (146 atoms): 8,250 s on 16 vCPUs (Intel Xeon)."]}